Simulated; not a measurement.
{"formula": "Tl3Ac2SbTe6", "space_group": "C2/m", "property": "Bader charges", "method": {"name": "r²SCAN+rVV10, with Bader's analysis of the density", "program": "our DFT code", "known_error": "In our tests on over 100 crystals, our DFT code's and VASP's mean charges of an element differed by 0.01 e in the median, and by about 0.3 e at most, in perchlorates, where our DFT code's match a calculation with all the electrons."}, "notes": ["A Bader charge is not an oxidation state: in a salt it's usually smaller, and in an alloy it also counts how the atoms share the space.", "Our own script averages the atoms' charges, and gives any maximum of the density on a bond between two like atoms of a non-metal or metalloid to those atoms.", "The values leave out spin–orbit coupling.", "The remaining notes are on the crystal's structure and ground state.", "Without spin–orbit coupling, a narrow gap in r²SCAN+rVV10 of a compound of Sb, Te, Hg or Tl can be too wide as well as too narrow.", "With spin–orbit coupling a gap in r²SCAN+rVV10 is usually too narrow, so it needn't be nearer the real one than the gap without."], "structure": {"cell": {"a": 8.113, "b": 14.04, "c": 8.389, "beta": 108.86}, "sites": [["Tl", "2a", 0, 0, 0], ["Tl", "4g", 0, 0.3255, 0], ["Ac", "4h", 0, 0.1653, 0.5], ["Sb", "2d", 0, 0.5, 0.5], ["Te", "4i", 0.2648, 0, 0.7328], ["Te", "8j", 0.2315, 0.3428, 0.7247]], "relaxed_in": "r²SCAN+rVV10", "starting_structure": "a calculated one from the Alexandria database"}, "values": {"mean_charges_e": {"Tl": 0.47, "Ac": 1.88, "Sb": 0.71, "Te": -0.98}, "mean_basin_volumes_Å3": {"Tl": 33.1, "Ac": 27.7, "Sb": 26.1, "Te": 45.2}}, "ground_state": {"method": "r²SCAN+rVV10", "program": "our DFT code", "energy_above_hull_meV_per_atom": 49, "magnetic_order": "none"}, "run_times": {"this_property": ["Our DFT code, r²SCAN+rVV10 single point with Bader charges (12 atoms, 100 k-points): 25 s on 16 vCPUs (Intel Xeon)."]}}